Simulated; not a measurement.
{"formula": "TcP3", "space_group": "Pnma", "property": "surface energy and band edges", "of": {"face": "(0 1 1)", "termination": "P, with TcP2 at 0.48 Å beneath it as cut"}, "method": {"name": "r²SCAN on a slab, with HSE06 for the band edges that are marked so", "program": "dft", "known_error": "In our tests on ten faces, ionisation energies were on average 0.4 eV off in HSE06 and 0.8 in r²SCAN, and up to 1.1 and 1.7 too low (MgO), and seven faces' affinities 0.3 and 0.4 eV off on average, and up to 0.9 and 1.2; the surface energy is untested."}, "notes": ["The band edges given are the crystal's own.", "Broken P–P bonds may be left dangling, and a face that rebonds can have a far lower energy and other band edges.", "The surface stress is rough: in our test on one face of a metal, it went from 0.8 to 1.9 N/m with the mesh and the thickness.", "The cut breaks 8.6 Tc–P (2.35 to 2.46 Å) and 2.2 P–P (2.21 Å) bonds per nm², besides 4.3 Tc–Tc (3.12 Å) contacts, for the two new faces together.", "The slab is bare and stoichiometric. A learned potential (PET-OMat) chose its cut and starting positions, from which r²SCAN relaxed it, with its middle held. A reconstruction may have been missed."], "caution": "Some of these results are doubtful; see the notes after them.", "structure": {"cell": {"a": 15.386, "b": 3.118, "c": 5.14}, "sites": [["Tc", "4c", 0.1504, 0.25, 0.1501], ["P", "4c", 0.0127, 0.25, 0.3531], ["P", "4c", 0.2934, 0.25, 0.9788], ["P", "4c", 0.3817, 0.25, 0.322]], "relaxed_in": "r²SCAN", "starting_structure": "a calculated one from the Materials Project", "slab": {"atoms": 96, "thickness_A": 16.0, "surface_cell": {"a": 6.01, "b": 15.39, "gamma": 90.0}}}, "values": {"surface_energy_J_per_m2": 1.28, "ionisation_energy_eV": 4.89, "electron_affinity_eV": 4.38, "ionisation_energy_hse06_eV": 5.08, "electron_affinity_hse06_eV": 4.13, "work_function_eV": 4.99, "gap_at_face_eV": 0.0, "tensile_surface_stress_averaged_over_directions_N_per_m": 0.4, "outer_atoms_move_out_from_slab_middle_A": {"P": -0.23}}, "ground_state": {"method": "r²SCAN", "program": "dft", "energy_above_hull_meV_per_atom": 0, "magnetic_order": "none"}, "notes_on_the_results": {"notes": ["The face has states of its own at the Fermi level. Moments or a larger reconstruction could open a gap and lower the energy.", "In the slab's middle the Fermi level lies 0.1 eV under the crystal's gap. In a thick crystal, charge would pass between the face and the inside and bend the bands, so the ionisation energy and the affinity may be too low by about as much.", "HSE06 was run on a mesh that is coarse for a slab with no gap, so its band edges are less sure.", "The remaining notes are on the crystal's structure and ground state.", "Learned potentials relaxed some other structures of this formula and put them higher, and DFT didn't calculate them, so one may still be lower.", "At its size, the gap in r²SCAN is typically 20 to 40% too narrow, by our tests, and can be under half the real one."]}, "run_times": {"this_property": ["The learned potential PET-OMat, first guess at the structure, which DFT may not use (16 atoms): 10 s on 4 vCPUs (AMD EPYC).", "The learned potential PET-OMat, screening and relaxations of candidate slabs, 3 runs (at most 128 atoms): from 61 s (1 face) to 8.3 min (13 faces) on 16 vCPUs (AMD EPYC), summing to 11 min.", "r²SCAN relaxation in a fixed cell, 8 runs (cell with vacuum): from 10 s (16 atoms, 40 k-points, 5 steps) to 6.3 min (160 atoms, 12 k-points, 8 steps) on 16 vCPUs (AMD EPYC), summing to 15 min.", "r²SCAN single point, 12 runs: from 17 s (32 atoms, 54 k-points, cell with vacuum) to 3.9 min (160 atoms, 27 k-points, cell with vacuum) on 16 vCPUs (AMD EPYC), summing to 14 min.", "r²SCAN single point, 3 runs (16 atoms): from 13 s (162 k-points) to 22 s (54 k-points, cell with vacuum) on 4 vCPUs (AMD EPYC), summing to 51 s.", "HSE06 single point with band energies (16 atoms, 70 k-points, bands at 3 k-points): 21 s on 16 vCPUs (AMD EPYC).", "r²SCAN single point with band energies, 2 runs (16 atoms, bands at 1 k-point): 8 s (72 k-points) and 11 s (70 k-points) on 4 vCPUs (AMD EPYC).", "r²SCAN single point with band energies (32 atoms, 54 k-points, bands at 37 k-points, cell with vacuum): 37 s on 16 vCPUs (AMD EPYC).", "HSE06 single point, 3 runs (cell with vacuum): from 26 s (16 atoms, 24 k-points) to 13 min (96 atoms, 8 k-points) on 16 vCPUs (AMD EPYC), summing to 20 min.", "Together these used 16 vCPU-hours.", "These runs were for 4 cuts of its faces together."]}}